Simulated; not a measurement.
{"formula": "LaInS3", "space_group": "P2_1/m", "property": "spin–orbit splittings at the band edges", "method": {"name": "r²SCAN with spin–orbit coupling", "program": "dft", "known_error": "In our tests on 11 semiconductors with no atom heavier than tellurium, r²SCAN's split-off energies were typically 5% under the measured ones (in Carrier and Wei, arXiv:cond-mat/0403409), while its gaps are usually too narrow, and its spin splittings have had only one test against measurement (Sakano et al., arXiv:1205.3005)."}, "notes": ["The bands, and so the gap, were made self-consistent with spin–orbit coupling, with no atom moved.", "The crystal has an inversion, which with time reversal keeps every level twofold, so no band's spins are split.", "Coordinates of k are in the reciprocal axes of the conventional cell.", "The remaining notes are on the crystal's structure and ground state.", "The gap in r²SCAN is typically 20 to 30% too narrow, by our tests."], "structure": {"cell": {"a": 7.648, "b": 4.003, "c": 7.898, "beta": 97.38}, "sites": [["La", "2e", 0.1285, 0.25, 0.2785], ["In", "2e", 0.6527, 0.25, 0.1601], ["S", "2e", 0.1227, 0.25, 0.8929], ["S", "2e", 0.5843, 0.25, 0.8311], ["S", "2e", 0.7988, 0.25, 0.4629]], "relaxed_in": "r²SCAN", "starting_structure": "a calculated one from the Alexandria database"}, "values": {"r²SCAN_gap_without_the_coupling_eV": 1.53, "r²SCAN_gap_with_the_coupling_eV": 1.52, "valence_top_at": "Γ", "conduction_bottom_at": "zone-boundary point k = (0.5, 0, −0.5)", "valence_spin_splitting_meV": 0, "valence_spin_splitting_coefficient_α_eV_Å": 0, "conduction_spin_splitting_meV": 0, "conduction_spin_splitting_coefficient_α_eV_Å": 0}, "ground_state": {"method": "r²SCAN", "program": "dft", "energy_above_hull_meV_per_atom": 45, "magnetic_order": "none"}, "notes_on_the_results": {"notes": ["Without the coupling, neither edge is a threefold level that lies clear of the other bands, so no split-off energy is given.", "The remaining notes are on the crystal's structure and ground state.", "Another structure of this formula, one from OQMD in space group Pnma, lies 25 meV per atom below the crystal."]}, "run_times": {"this_property": ["r²SCAN+SOC single point with band energies (10 atoms, 40 k-points, with a search for the band edges over many further k-points): 8 s on 16 vCPUs (AMD EPYC)."]}}